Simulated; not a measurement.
{"formula": "CaGaGe", "space_group": "Imm2", "property": "plasma frequency and Fermi velocity", "method": {"name": "r²SCAN", "program": "The DFT code and BoltzTraP2 26.3.1", "known_error": "In our tests on 28 metals, its plasma frequencies missed the measured ones by 13% in the median and were mostly too high, most of all in the magnets Fe and FeSn, at 1.7 and 2.6 times the measured."}, "notes": ["BoltzTraP2 interpolated the bands from 698 irreducible k-points. The sums over the Fermi surface are at 300 K, without spin–orbit coupling. The plasma frequency is Drude's, unscreened. All electrons are taken to have one mean free path λ, which isn't calculated. Correlations that make electrons heavier are left out."], "values": {"plasma_frequency_eV": 3.03, "rms_fermi_velocity_1e5_m_per_s": 5.56, "resistivity_times_mean_free_path_1e-16_ohm_m2": 32.2, "lowest_plasma_frequency_eV": 2.17, "highest_plasma_frequency_eV": 3.56, "resistivity_times_mean_free_path_along_best_axis_1e-16_ohm_m2": 25.0, "resistivity_times_mean_free_path_along_worst_axis_1e-16_ohm_m2": 52.0}, "structure": {"cell": {"a": 4.189, "b": 8.726, "c": 7.287}, "sites": [["Ca", "2a", 0, 0, 0], ["Ca", "2b", 0, 0.5, 0.0293], ["Ga", "4d", 0, 0.2033, 0.3421], ["Ge", "4d", 0, 0.2435, 0.6764]], "relaxed_in": "r²SCAN", "starting_structure": "a calculated one from the Alexandria database"}, "ground_state": {"method": "r²SCAN", "program": "dft", "energy_above_hull_meV_per_atom": 43, "magnetic_order": "none"}, "notes_on_the_results": {"notes": ["The plasma frequency is 3.56 eV along a, 3.19 along c and 2.17 along b, with a root mean square of 3.03. On their own k-mesh, these sums have 0.25 states per eV and atom at the Fermi level.", "The resistivity times λ is 25.0 × 10⁻¹⁶ Ω m² along a, 29.6 along c and 52.0 along b, with a harmonic mean of 32.2.", "The remaining notes are on the crystal's structure and ground state.", "The crystal lies 43 meV per atom above another structure of this formula, a measured one (COD 1539877) in space group P6_3/mmc."]}, "run_times": {"this_property": ["r²SCAN single point with band energies (6 atoms, 360 k-points, bands at 106 k-points): 22 s on 4 vCPUs (Intel Xeon).", "r²SCAN single point with band energies, 4 runs (6 atoms, 360 k-points): from 7 s (bands at 268 k-points) to 29 s (bands at 320 k-points) on 16 vCPUs, summing to 61 s.", "BoltzTraP2, band interpolation and Boltzmann transport, 3 runs (6 atoms): from 6 s (3 bands, 106 irreducible k-points) to 7 s (3 bands, 268 irreducible k-points) on 4 vCPUs (AMD EPYC), summing to 19 s.", "Together these used 19 vCPU-minutes."]}}